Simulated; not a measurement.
{"formula": "Rb2NpO2Cl4", "space_group": "C2/m", "property": "relaxed structure and formation energy", "method": {"name": "r²SCAN+U (U = 1 eV on Np)", "program": "dft", "known_error": "On 18 oxides and halides of Np and Pu in our tests, each left out of the fit of its elements' energies, it missed measured formation enthalpies by 0.04 eV per atom on average, but, partly against estimated enthalpies, it put some halides 0.05 to 0.27 too low."}, "notes": ["A learned potential took the relaxation's first steps, and DFT finished it. No distortion of lower symmetry was looked for, except any that an order of spins or orbitals brings, so the crystal may be unstable against one.", "The values with spin–orbit coupling rest on a further run, with no atom moved and the spins started along c. All the others leave it out.", "The hull is built from a list of measured and predicted phases of these elements, in the same method. Most of those were relaxed by a learned potential and then loosely by DFT, which in a few left the potential's cell as it was.", "The energies of the metals with a U, and of O₂, F₂ and Cl₂, each have a shift that is fitted to measured formation enthalpies.", "In our tests on halides, partly against estimated enthalpies, the method favoured trivalent Np too much, by up to 0.25 eV per atom, which bears on the energy above the hull.", "The formation energy is relative to bcc Rb, Np's fitted energy, O₂'s fitted energy and Cl₂'s fitted energy.", "Our list of phases has no other structure of this formula, so none was compared.", "The moments on neptunium are the spins alone, without the orbital moment, which opposes the spin and is usually as large or larger. The real moments on neptunium, and their order, may be quite different, or they may vanish.", "Neptunium has no stable isotope, so this crystal is radioactive.", "The formation energy isn't corrected for spin–orbit coupling.", "In our tests on NpO₂ and PuO₂, the gap in r²SCAN+U was 0.9 to 1.4 eV too narrow (against the measured gaps in McCleskey et al., J. Appl. Phys. 113, 013515, 2013).", "With spin–orbit coupling a gap in r²SCAN+U is usually too narrow, so it needn't be nearer the real one than the gap without.", "r²SCAN+U can choose the wrong magnetic order, or give one to a crystal that really has none."], "caution": "Some of these results are doubtful; see the notes after them.", "values": {"formation_energy_eV_per_atom": -2.34, "energy_above_hull_meV_per_atom": 0, "band_gap_eV": 2.09, "gap_is_direct": true, "least_direct_gap_eV": 2.09, "density_g_per_cm3": 4.01, "volume_Å3_per_atom": 26.75, "magnetic_order": "ferromagnetic", "kind_of_order_is_decided_in_this_method": false, "net_moment_μB_per_formula_unit": 1.0, "band_gap_with_spin_orbit_eV": 1.71, "dimensions_of_bonding": 3, "is_polar": false, "nearest_neighbours_Å": {"Np–O": 1.75, "Np–Cl": 2.67, "Rb–O": 3.24}, "neighbours": {"Rb": "3 O (1 at 3.24 and 2 at 3.83 Å) and 8 Cl at 3.40 to 3.57 Å [1 more O at 4.29 Å]", "Np": "2 O at 1.75 Å (180° apart) and 4 Cl at 2.67 Å [NpO₂Cl₄ octahedron, uneven bonds, angles 87 to 93°]", "O": "1 Np at 1.75 Å and 3 Rb (1 at 3.24 and 2 at 3.83 Å)", "Cl": "1 Np at 2.67 Å and 4 Rb at 3.40 to 3.57 Å"}, "lowest_mixture_of_other_formulas": [{"formula": "Np2O5", "space_group": "C2/c", "share_of_atoms": 0.311, "formation_energy_eV_per_atom": -3.232, "structure_is_from": "the Materials Project"}, {"formula": "RbCl3", "space_group": "Pnma", "share_of_atoms": 0.267, "formation_energy_eV_per_atom": -1.202, "structure_is_by_analogy": true}, {"formula": "RbCl", "space_group": "Fm-3m", "share_of_atoms": 0.222, "formation_energy_eV_per_atom": -2.213, "structure_is_from": "the Materials Project"}, {"formula": "Rb2NpCl6", "space_group": "P2_1/c", "share_of_atoms": 0.2, "formation_energy_eV_per_atom": -2.239, "structure_is_from": "Alexandria"}], "energy_above_that_mixture_meV_per_atom": -75}, "structure": {"cell": {"a": 11.501, "b": 7.557, "c": 5.614, "beta": 99.39}, "sites": [["Rb", "4i", 0.3362, 0, 0.6865], ["Np", "2a", 0, 0, 0], ["O", "4i", 0.1188, 0, 0.2397], ["Cl", "8j", 0.1054, 0.2566, 0.7887]], "relaxed_in": "r²SCAN+U (U = 1 eV on Np)", "before_relaxation": {"source": "a calculated one, made by putting other elements into a structure from the Materials Project or the Crystallography Open Database and relaxing it with the learned potential PET-OMat", "space_group": "C2/m", "cell": {"a": 11.954, "b": 7.613, "c": 5.75, "beta": 96.32}, "sites": [["Rb", "4i", 0.336, 0, 0.6956], ["Np", "2a", 0, 0, 0], ["O", "4i", 0.1129, 0, 0.2327], ["Cl", "8j", 0.1056, 0.2542, 0.7903]]}}, "notes_on_the_results": {"notes": ["Another state ties with parallel spins, which are shown by convention.", "The lowest orders that were compared lie within 1 meV per magnetic atom of each other, so in this method the crystal would order only below about 10 K, if at all, unless other pairs of spins couple more strongly.", "The relaxed crystal is itself among the listed phases, one built by analogy with a form of Rb₂PuO₂Cl₄.", "The magnetic order is undecided, since the lowest states are too close to rank with confidence.", "The gap depends on the order: in r²SCAN+U and on the same k-points, another state, with opposed spins and no net moment, has a gap that is 0.07 eV wider.", "Occupations of the f shells' natural orbitals, out of 1 for each spin, with U = 1 eV on Np: Np, majority 1.00, 0.64, 0.30 × 2, 0.12, 0.11, 0.05 and minority 0.61, 0.26 × 2, 0.09, 0.08, 0.05, 0.00. These 5f orbitals are found without spin–orbit coupling, which would mix them, so the real states are combinations of them.", "The electrons with a U may settle in several states, and this is the lowest that a search found in this cell.", "The band gap is direct, at a point near k = (0.01, 0.49, 0). Both edges of the gap belong to the majority spin. The valence bands are as high at Γ, to within 0.01 eV. The conduction bands are as low at the zone-boundary point k = (0.5, 0.5, 0), to within 0.01 eV. Here k is in the reciprocal axes of the conventional cell."]}, "run_times": {"relaxation_and_ground_state": ["The learned potential PET-OMat, first guess at the structure, which DFT may not use (9 atoms): 7 s on 4 vCPUs (AMD EPYC).", "r²SCAN+U single point, 12 runs: from 8 s (9 atoms, 36 k-points, light settings) to 56 s (18 atoms, 24 k-points, spin-polarised, light settings) on 4 vCPUs (Intel Xeon), summing to 5.7 min.", "r²SCAN+U single point, 5 runs (spin-polarised): from 12 s (9 atoms, 36 k-points) to 22 s (18 atoms, 24 k-points, light settings) on 16 vCPUs, summing to 84 s.", "r²SCAN+U search for the lowest filling of the orbitals, 2 runs (9 atoms, 12 k-points, spin-polarised, light settings): 10 to 18 s each on 4 vCPUs (Intel Xeon).", "r²SCAN+U relaxation (9 atoms, 36 k-points, spin-polarised, 8 steps): 44 s on 16 vCPUs (Intel Xeon).", "r²SCAN+U single point with band energies, 2 runs (9 atoms, 180 k-points, spin-polarised): 11 s (bands at 50 k-points) and 24 s (bands at 84 k-points) on 16 vCPUs.", "r²SCAN+U single point with band energies (9 atoms, 30 k-points, bands at 13 k-points, spin-polarised): 21 s on 4 vCPUs (Intel Xeon).", "r²SCAN+U+SOC single point with band energies, 2 runs (9 atoms, 30 k-points): 51 s (bands at 13 k-points) and 2.6 min (with a search for the band edges over many further k-points) on 16 vCPUs (Intel Xeon).", "Together these used 2.1 vCPU-hours."]}}